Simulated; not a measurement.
{"formula": "Mn3FeAsP3", "space_group": "Pm", "property": "band gap", "method": {"name": "HSE06, without phonons or spin–orbit coupling", "program": "dft", "known_error": "In our tests HSE06 closed several narrow gaps, of up to 0.3 eV, and an optical one of 0.75 eV. A zero can also be false where the real crystal has a lower symmetry."}, "notes": ["The run keeps the crystal's symmetry, so it could miss a gap that needs orbitals or charges to order.", "The remaining notes are on the crystal's structure and ground state.", "r²SCAN puts the magnetic metals Cr, Fe and Co too low in energy beside many of their compounds, so one that has been made can seem unstable, most of all where that element is among its competing phases.", "r²SCAN can give a metal moments that are too large, or that the real one lacks, and can choose the wrong order."], "values": {"band_gap_eV": 0.0}, "structure": {"cell": {"a": 5.326, "b": 3.256, "c": 5.945, "beta": 89.77}, "sites": [["Mn", "1a", 0, 0, 0], ["Mn", "1a", 0.4832, 0, 0.0902], ["Mn", "1b", 0.0025, 0.5, 0.617], ["Fe", "1b", 0.4895, 0.5, 0.5058], ["As", "1a", 0.7969, 0, 0.379], ["P", "1a", 0.3038, 0, 0.7237], ["P", "1b", 0.1943, 0.5, 0.2331], ["P", "1b", 0.6869, 0.5, 0.869]], "relaxed_in": "r²SCAN", "starting_structure": "a calculated one, made by putting other elements into a structure from the Materials Project or the Crystallography Open Database and relaxing it with the learned potential PET-OMat"}, "ground_state": {"method": "r²SCAN", "program": "dft", "energy_above_hull_meV_per_atom": 64, "band_gap_eV": 0.0, "magnetic_order": "antiferromagnetic"}, "run_times": {"this_property": ["HSE06 single point with band energies (16 atoms, 80 k-points, bands at 9 k-points, spin-polarised): 97 s on 16 vCPUs (AMD EPYC).", "HSE06 single point (16 atoms, 80 k-points, spin-polarised): 63 s on 16 vCPUs (AMD EPYC).", "Together these used 43 vCPU-minutes."]}}